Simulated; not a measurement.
{"formula": "K4Ac3BiO8", "space_group": "R-3m", "property": "relaxed structure and formation energy", "method": {"name": "r²SCAN", "program": "dft", "known_error": "On oxides and halides in our tests, it missed measured formation enthalpies by 0.07 eV per atom and volumes by 1% on average."}, "notes": ["A learned potential took the relaxation's first steps, and DFT finished it. No distortion of lower symmetry was looked for, except any that an order of spins or orbitals brings, so the crystal may be unstable against one.", "The values with spin–orbit coupling rest on a further run, with no atom moved. All the others leave it out. In our tests on four compounds of Pb, formation energies lay 0.12 eV per atom below measured enthalpies on average without the coupling, and 0.03 below with it.", "The hull is built from a list of measured and predicted phases of these elements, in the same method. Most of those were relaxed by a learned potential and then loosely by DFT, which in a few left the potential's cell as it was.", "Without spin–orbit coupling, which lowers free atoms of Tl, Pb, Bi and Po, the cohesive energy is too high.", "A label such as K1 counts that element's sites, in the structure's order.", "The formation energy is relative to bcc K, rhombohedral Bi, fcc Ac and O₂ molecules.", "Our list of phases has no other structure of this formula, so none was compared.", "Actinium has no stable isotope, so this crystal is radioactive.", "With spin–orbit coupling a gap in r²SCAN is usually too narrow, so it needn't be nearer the real one than the gap without."], "caution": "Some of these results are doubtful; see the notes after them.", "structure": {"cell": {"a": 7.564, "c": 18.799}, "sites": [["K", "3a", 0, 0, 0], ["K", "9e", 0.5, 0, 0], ["Bi", "3b", 0, 0, 0.5], ["Ac", "9d", 0.5, 0, 0.5], ["O", "6c", 0, 0, 0.2328], ["O", "18h", 0.1631, 0.8369, 0.5667]], "relaxed_in": "r²SCAN", "before_relaxation": {"source": "a calculated one from the Alexandria database", "space_group": "R-3m", "cell": {"a": 7.6, "c": 19.077}, "sites": [["K", "3a", 0, 0, 0], ["K", "9e", 0.5, 0, 0], ["Bi", "3b", 0, 0, 0.5], ["Ac", "9d", 0.5, 0, 0.5], ["O", "6c", 0, 0, 0.2317], ["O", "18h", 0.1636, 0.8364, 0.5661]]}}, "values": {"formation_energy_eV_per_atom": -2.431, "energy_above_hull_meV_per_atom": 53, "cohesive_energy_eV_per_atom": 4.87, "band_gap_eV": 3.79, "density_g_per_cm3": 6.28, "volume_Å3_per_atom": 19.41, "magnetic_order": "none", "formation_energy_with_spin_orbit_eV_per_atom": -2.402, "band_gap_with_spin_orbit_eV": 3.16, "dimensions_of_bonding": 3, "is_polar": false, "nearest_neighbours_Å": {"Bi–O": 2.48, "Ac–O": 2.51, "K–O": 2.86}, "neighbours": {"K1": "6 O at 2.92 Å [KO₆ octahedron, angles 83 to 97°]", "K2": "6 O (4 at 2.86 and 2 at 2.89 Å) [KO₆ octahedron, angles 80 to 100°]", "Bi": "6 O at 2.48 Å [BiO₆ octahedron, angles 83 to 97°]", "Ac": "6 O (2 at 2.51 and 4 at 2.54 Å) [AcO₆ octahedron, angles 81 to 99°]", "O1": "3 Ac at 2.51 Å and 3 K at 2.89 Å", "O2": "1 Bi at 2.48 Å, 2 Ac at 2.54 Å and 3 K (2 at 2.86 and 1 at 2.92 Å)"}, "shortest_distances_of_other_pairs_Å": {"K–K": 3.78, "Bi–Ac": 3.78, "Ac–Ac": 3.78, "K–Bi": 3.82, "K–Ac": 3.82}, "lowest_mixture_of_other_formulas": [{"formula": "K3BiO3", "space_group": "I-43m", "share_of_atoms": 0.438, "formation_energy_eV_per_atom": -1.521, "structure_is_from": "the Materials Project"}, {"formula": "Ac2O3", "space_group": "P-3m1", "share_of_atoms": 0.312, "formation_energy_eV_per_atom": -3.6, "structure_is_from": "the Materials Project"}, {"formula": "KAcO2", "space_group": "R-3m", "share_of_atoms": 0.25, "formation_energy_eV_per_atom": -2.775, "structure_is_by_analogy": true}], "energy_above_that_mixture_meV_per_atom": 53}, "notes_on_the_results": {"notes": ["Through its 6 O, Bi shares edges with 6 Ac. Through its 6 O, Ac shares edges with 2 Bi and 4 Ac. That count leaves out K.", "No moments survive from a start with parallel spins.", "Whether the band gap is direct is left open, since the calculated cell is nearly 4 copies of a smaller one, whose bands it folds together.", "Without spin–orbit coupling, a wide gap in r²SCAN of an oxide of Bi is typically within about 10% of the measured edge of absorption."]}, "run_times": {"relaxation_and_ground_state": ["The learned potential PET-MAD, first guess at the structure, which DFT may not use (16 atoms): 14 s on 4 vCPUs (Intel Xeon).", "r²SCAN single point, 3 runs (16 atoms): from 9 s (3×3×3 k-mesh) to 39 s (3×3×3 k-mesh, spin-polarised) on 4 vCPUs (Intel Xeon), summing to 70 s.", "r²SCAN relaxation (16 atoms, 3×3×3 k-mesh, 6 steps): 60 s on 4 vCPUs (Intel Xeon).", "r²SCAN single point with band energies, 2 runs (16 atoms, 3×3×3 k-mesh): 24 s (bands at 18 k-points) and 33 s (bands at 34 k-points) on 4 vCPUs (Intel Xeon).", "r²SCAN+SOC single point with band energies, 2 runs (16 atoms, 3×3×3 k-mesh): 70 s (bands at 9 k-points) and 6.4 min (with a search for the band edges over many further k-points) on 16 vCPUs (Intel Xeon).", "Together these used 2.2 vCPU-hours."]}}